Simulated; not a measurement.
{"formula": "CaY3Al2", "space_group": "Pmma", "property": "magnetic moments under pressure", "method": {"name": "r²SCAN, from cells of slightly less and more volume with the shape and atoms relaxed, at 0 K", "program": "dft", "known_error": "In our tests of r²SCAN on three strongly magnetic metals, the net moment's fall with pressure was within 12% of the measured one in two of them, but three times too small in YFe₂, and in 29 crystals whose d ln m/d ln V was 1 or more, another meta-GGA found no magnetic order in half, and typically differed by a factor of two in the rest."}, "caution": "The crystal's structure or ground state is in some doubt; see the notes after the results.", "structure": {"cell": {"a": 6.702, "b": 5.283, "c": 9.161}, "sites": [["Ca", "2a", 0, 0, 0], ["Y", "2d", 0, 0.5, 0.5], ["Y", "2e", 0.25, 0, 0.3312], ["Y", "2f", 0.25, 0.5, 0.8342], ["Al", "2e", 0.25, 0, 0.6618], ["Al", "2f", 0.25, 0.5, 0.1716]], "relaxed_in": "r²SCAN", "starting_structure": "a guess, made by putting other elements into a known structure and scaling its cell"}, "values": {"log_moment_slope_with_log_volume": 1.12, "hydrostatic_bulk_modulus_GPa": 50.2}, "ground_state": {"method": "r²SCAN", "program": "dft", "energy_above_hull_meV_per_atom": 28, "magnetic_order": "antiferromagnetic", "kind_of_order_is_decided_in_this_method": false}, "notes_on_the_results": {"notes": ["With 2% less and more volume (steps of 0.02 in ln V), and the shape and atoms relaxed, in the same magnetic order, the pressure changes by +1.04 and −0.97 GPa, which is a bulk modulus of 50.2 GPa. Each 1% of volume changes a by 0.41%, b by 0.29% and c by 0.30%.", "The integral of the spin density's size, which is 0.13 μB per atom, changes by −2.34% when squeezed and by +2.15% when stretched, so d ln m/d ln V is 1.12.", "The remaining notes are on the crystal's structure and ground state.", "The crystal's relaxation began in space group Pmc2_1 with 12 atoms in the primitive cell, and ended within 0.03 Å of the higher symmetry of space group Pmma.", "The magnetic order is undecided, since the lowest states are too close to rank with confidence. DFT often gives a metal weak moments that the real one lacks, so this one's may not be real."]}, "run_times": {"this_property": ["r²SCAN relaxation in a fixed cell, 8 runs (24 atoms, 140 k-points, spin-polarised): from 59 s to 2.6 min (both of those: 3 steps) on 16 vCPUs, summing to 14 min."]}}